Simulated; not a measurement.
{"formula": "ZrAsO4", "space_group": "Cm", "property": "Seebeck coefficient against doping and temperature", "of": {"carriers": "holes"}, "method": {"name": "Boltzmann equation at a constant relaxation time, on r²SCAN's bands with spin–orbit coupling", "program": "The DFT code and BoltzTraP2 26.3.1", "known_error": "In our only tests with gaps over 1 eV in r²SCAN, on three oxides and TiCoSb, whose gaps reach 2.2 eV, it fell short of all 14 measured coefficients, typically by a third."}, "notes": ["BoltzTraP2 interpolated the bands from 248 k-points that symmetry leaves distinct, and misses further points near the edges by about 1 meV.", "Each mass is that of one parabolic band with as many holes and the same conductivity or Seebeck coefficient.", "The values without an axis are for grains of all orientations side by side. In so low a symmetry the axes are the conductivity's principal ones, which are found anew at each doping and temperature.", "While one sign of carrier conducts, the coefficient depends on how the relaxation time changes with energy, and not on its length. The second set of values has scattering in proportion to the density of states, which in doped crystals missed measurements by more, nearly always falling short, and sometimes had the wrong sign.", "Doping only moves the Fermi level in the static crystal's bands, which is crude at 10²¹ per cm³. Phonon drag and polarons are left out, and whether the crystal can be so doped or so heated isn't calculated.", "The remaining notes are on the crystal's structure and ground state.", "The gap in r²SCAN is typically 20 to 30% too narrow, by our tests."], "caution": "Some of these results are doubtful; see the notes after them.", "structure": {"cell": {"a": 8.721, "b": 6.669, "c": 6.525, "beta": 109.68}, "sites": [["Zr", "2a", 0, 0, 0], ["Zr", "2a", 0.4659, 0, 0.1937], ["As", "2a", 0.5447, 0, 0.7677], ["As", "2a", 0.9133, 0, 0.4271], ["O", "2a", 0.0278, 0, 0.689], ["O", "2a", 0.238, 0, 0.1572], ["O", "2a", 0.7157, 0, 0.3925], ["O", "2a", 0.7508, 0, 0.8863], ["O", "4b", 0.4712, 0.3129, 0.2909], ["O", "4b", 0.4924, 0.1815, 0.9395]], "relaxed_in": "r²SCAN", "starting_structure": "a calculated one from the Open Quantum Materials Database"}, "values": {"net_doping_per_cm3": [1e+18, 1e+19, 1e+20, 1e+21], "seebeck_coefficient_microvolt_per_K": {"300 K": [721, 522, 325, 138], "600 K": [783, 585, 387, 189], "900 K": [814, 616, 418, 219]}, "seebeck_coefficient_with_scattering_by_density_of_states_microvolt_per_K": {"300 K": [669, 471, 275, 99], "600 K": [755, 556, 359, 169], "900 K": [809, 610, 412, 220]}, "seebeck_coefficient_by_axis_microvolt_per_K": {"best conducting": {"300 K": [715, 516, 320, 133], "600 K": [771, 572, 374, 175], "900 K": [793, 595, 396, 196]}, "second": {"300 K": [716, 518, 321, 135], "600 K": [789, 590, 392, 198], "900 K": [827, 629, 431, 234]}, "third": {"300 K": [744, 545, 348, 154], "600 K": [802, 604, 406, 207], "900 K": [835, 637, 438, 238]}}, "conductivity_over_relaxation_time_1e18_per_ohm_m_s": {"300 K": [0.0072, 0.072, 0.71, 6.4], "600 K": [0.0052, 0.052, 0.51, 4.7], "900 K": [0.004, 0.04, 0.4, 3.7]}, "conductivity_over_relaxation_time_by_axis_1e18_per_ohm_m_s": {"best conducting": {"300 K": [0.011, 0.11, 1.1, 9.3], "600 K": [0.0073, 0.073, 0.72, 6.5], "900 K": [0.0052, 0.052, 0.52, 4.7]}, "second": {"300 K": [0.0068, 0.068, 0.67, 5.8], "600 K": [0.0049, 0.049, 0.48, 4.4], "900 K": [0.0039, 0.039, 0.39, 3.7]}, "third": {"300 K": [0.0039, 0.039, 0.39, 3.9], "600 K": [0.0033, 0.033, 0.33, 3.2], "900 K": [0.0028, 0.028, 0.28, 2.7]}}, "fermi_level_below_the_valence_band_top_eV": {"300 K": [-0.16, -0.1, -0.04, 0.04], "600 K": [-0.37, -0.25, -0.13, 0.0], "900 K": [-0.6, -0.42, -0.24, -0.05]}, "conductivity_mass_in_electron_masses": {"300 K": [3.9, 3.9, 4.0, 4.4], "600 K": [5.4, 5.4, 5.5, 6.0], "900 K": [7.1, 7.1, 7.1, 7.6]}, "seebeck_mass_in_electron_masses": {"300 K": [5.8, 5.8, 5.8, 5.4], "600 K": [4.7, 4.7, 4.7, 4.4], "900 K": [4.0, 4.0, 4.0, 3.8]}, "highest_power_factor_over_relaxation_time_1e10_W_per_m_K2_s": {"300 K": 13, "600 K": 17, "900 K": 18}, "doping_at_that_power_factor_per_cm3": {"300 K": 7e+20, "600 K": 1e+21, "900 K": 1e+21}, "seebeck_coefficient_at_that_power_factor_microvolt_per_K": {"300 K": 171, "600 K": 189, "900 K": 219}, "gap_of_these_bands_eV": 4.38}, "ground_state": {"method": "r²SCAN", "program": "dft", "energy_above_hull_meV_per_atom": 45, "magnetic_order": "none"}, "notes_on_the_results": {"notes": ["The bands have a gap of 4.38 eV, against a gap of 4.39 eV without spin–orbit coupling.", "Within 0.3 eV of their top, the valence bands have maxima at a point near k = (0.01, 0.38, −0.5) (2 valleys) and at the zone-boundary point k = (0, 0, 0.5) (one valley, 0.16 eV lower). Here k is in the reciprocal axes of the conventional cell. Valleys with a barrier of under 15 meV between them count as one.", "The highest power factor is sought among the dopings of 10¹⁷ to 10²¹ per cm³ that give the coefficient the carriers' own sign, and leave the Fermi level within 0.5 eV of the gap. At 600 and 900 K it is still rising at one of those limits."]}, "run_times": {"this_property": ["r²SCAN+SOC single point with band energies, 2 runs (12 atoms, 48 k-points): 22 s (bands at 72 k-points) and 55 s (bands at 216 k-points) on 16 vCPUs (AMD EPYC).", "BoltzTraP2, band interpolation and Boltzmann transport (12 atoms, 22 bands, 248 irreducible k-points): 7 s on 4 vCPUs (AMD EPYC).", "BoltzTraP2, band interpolation and search for valleys (12 atoms, 22 bands, 248 irreducible k-points): 3 s on 4 vCPUs (AMD EPYC).", "Together these used 21 vCPU-minutes."]}}